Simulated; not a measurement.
{"formula": "BiSb3Te6", "space_group": "R-3m", "property": "point defect", "of": {"defect": "Sb on Bi's site"}, "method": {"name": "HSE06 supercell at one k-point, with the atoms held where r²SCAN+rVV10 left them after a search in PBEsol, and corrected for its size", "program": "VASP 6.6.1, with our DFT code for the band gap and the permittivities, and pydefect 0.10.1 for the correction", "known_error": "This sort of defect wasn't checked systematically, but donors' levels deeper than 0.1 eV were 0.3 eV from measured ones on average, and anion vacancies' 0.5 eV."}, "notes": ["An electron that might trap itself beside it wasn't sought. Only the nearest neighbours are listed, so longer bonds may be left out.", "The remaining notes are on the crystal's structure and ground state.", "The ground state's band edges weren't searched for again with spin–orbit coupling, so its gap with that may be too wide. The ground state's two gaps alone don't show whether spin–orbit coupling has inverted the bands.", "Without spin–orbit coupling, the gap in r²SCAN+rVV10 of a compound of Pb, Bi or Po can be far wider than the real one, as it is in PbTe and Bi₂Te₃.", "With spin–orbit coupling a gap in r²SCAN+rVV10 is usually too narrow, unless the bands are inverted, so it needn't be nearer the real one than the gap without."], "caution": "Some of these results are doubtful; see the notes after them.", "structure": {"cell": {"a": 8.628, "c": 31.106}, "sites": [["Bi", "6c", 0, 0, 0.3984], ["Sb", "18h", 0.1659, 0.8341, 0.9363], ["Te", "3a", 0, 0, 0], ["Te", "6c", 0, 0, 0.2162], ["Te", "9e", 0.5, 0, 0], ["Te", "18h", 0.1621, 0.8379, 0.1192]], "relaxed_in": "r²SCAN+rVV10", "starting_structure": "an ordered model of a disordered alloy, made by putting other elements into a structure from the Materials Project or the Crystallography Open Database and relaxing it with the learned potential PET-OMat"}, "values": {"host_band_gap_eV": 0.52, "stable_charges": [0], "transition_levels": []}, "ground_state": {"method": "r²SCAN+rVV10", "program": "our DFT code", "energy_above_hull_meV_per_atom": 0, "magnetic_order": "none"}, "notes_on_the_results": {"notes": ["Charges from +2 to −2 were calculated, in a supercell of 60 atoms whose images lie 11.5 Å apart. There, at one mean-value k-point, away from Γ, VASP relaxed 13 defect structures with PBEsol, and then, with r²SCAN+rVV10, the best at each charge that the defect held. A relaxation stops, often at its first step in the second functional, once it is predicted to gain under 4 meV more in the first or 8 meV in the second, and that gain is counted. One that runs out of steps may have up to 50 meV left. The size correction (after Kumagai and Oba) uses a static permittivity of 26 to 154 by axis, from our DFT code's perturbation theory with r²SCAN. That functional gives this crystal a direct gap of only 0.39 eV, so the permittivity is a rough one, from a coarse k-mesh that avoids the points of high symmetry.", "VASP then ran HSE06 on one of the defect's structures and on the perfect cell, with the atoms held. Those are the states that were stable in r²SCAN or might become so, and the hybrid hasn't tested any other charge. The valence-band top is the perfect cell's highest level, moved by r²SCAN's step from its k-point to the true top, and the gap of 0.5 eV is HSE06's by our DFT code. These values leave out spin–orbit coupling, which narrows the ground state's gap by 0.20 eV.", "The defect is neutral at every Fermi level, with no level found in the gap. No positive state was found to be stable in the gap. No negative state was found to be stable in the gap.", "Counting from the valence-band top, the study from r²SCAN+rVV10's energies, in the same gap, has no level in the gap.", "At a charge of 0, it has 6 Te at 2.99 to 3.20 Å, where Bi had 6 Te at 3.06 to 3.21 Å."]}, "run_times": {"this_property": ["Our DFT code, r²SCAN single point (20 atoms, 16 k-points): 11 s on 4 vCPUs (AMD EPYC).", "Our DFT code, r²SCAN single point (20 atoms, 108 k-points): 8 s on 16 vCPUs (AMD EPYC).", "Our DFT code, r²SCAN single point with band energies, 3 runs (20 atoms, 49 k-points): from 10 s (bands at 14 k-points) to 16 s (bands at 39 k-points) on 16 vCPUs (AMD EPYC), summing to 37 s.", "Our DFT code, r²SCAN single point with band energies (20 atoms, 36 k-points, bands at 4 k-points): 14 s on 4 vCPUs (AMD EPYC).", "Our DFT code, HSE06 single point with band energies (20 atoms, 25 k-points, bands at 5 k-points): 3.6 min on 32 vCPUs (AMD EPYC).", "Our DFT code, r²SCAN DFPT permittivity and Born charges with their ground state (20 atoms, 16 k-points): 5.5 min on 16 vCPUs (AMD EPYC).", "Our DFT code, r²SCAN DFPT Γ-point phonons with their ground state (20 atoms, 16 k-points): 32 min on 16 vCPUs (AMD EPYC).", "pydefect, finite-size charge corrections, 12 runs: 2 to 3 s each on 4 vCPUs (Intel Xeon), summing to 30 s.", "Its runs, timed or not, include those on the perfect crystal, and the semilocal search for the defect's structures."]}}